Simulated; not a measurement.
{"material": "amorphous Ti₆₃Nb₂₄La₁₃ oxide", "nominal_atomic_percent": {"La": 4.26, "Nb": 7.86, "O": 67.27, "Ti": 20.62}, "how_its_cells_were_made": "The learned potential PET-MAD-S 1.6 cooled 6 melts of about 99 atoms (starting temperature 2800 to 3600 K) at 61 to 79 K/ps, with its pressure corrected to DFT's, to 45% of their starting temperature, and then to 300 K in a few ps. VASP, in r²SCAN+rVV10 without spin, then relaxed each glass's atoms and volume at 0 K. Springs kept the hot anions from pairing. So fast a quench leaves more disorder than a real glass has, and the composition may really crystallise or unmix.", "cell": "Number 6 of 6. One cell's values scatter about the glass's.", "atoms_in_the_cell": {"La": 4, "Nb": 8, "O": 66, "Ti": 20}, "structure": {"method": "A learned potential's quench, last relaxed in r²SCAN+rVV10 by our DFT code.", "cubic_cell_side_angstrom": 10.784, "positions_angstrom": {"La": [[5.71, 9.24, 1.94], [6.37, 2.42, 6.6], [0.41, 1.46, 9.67], [0.74, 4.6, 1.33]], "Nb": [[5.94, 5.71, 4.32], [0.42, 5.42, 4.7], [3.63, 0.83, 4.57], [0.48, 1.81, 5.48], [2.06, 8.99, 0.74], [7.09, 7.33, 7.21], [5.5, 5.35, 1.0], [9.03, 0.34, 3.85]], "O": [[10.18, 9.43, 4.2], [1.21, 1.37, 7.3], [9.95, 3.02, 0.34], [7.55, 8.93, 8.5], [4.72, 10.17, 4.2], [0.6, 9.09, 6.69], [10.68, 1.44, 3.75], [2.95, 8.36, 5.55], [7.1, 2.33, 10.4], [4.21, 3.7, 6.97], [1.85, 2.68, 0.47], [1.55, 0.17, 0.83], [1.83, 5.09, 10.08], [5.2, 6.53, 6.12], [5.28, 7.2, 0.58], [6.82, 4.27, 5.0], [8.24, 6.0, 7.72], [10.58, 3.49, 5.7], [0.48, 7.02, 8.39], [5.76, 9.0, 6.68], [8.83, 0.76, 2.14], [8.34, 3.18, 7.37], [5.93, 6.84, 8.58], [10.02, 4.92, 3.18], [6.84, 6.14, 2.62], [8.01, 3.39, 2.33], [2.37, 2.48, 5.38], [7.15, 4.93, 0.49], [7.17, 0.35, 7.28], [9.51, 5.96, 0.74], [8.11, 8.9, 0.97], [9.85, 8.45, 10.08], [1.73, 4.32, 3.56], [1.89, 10.75, 4.74], [4.02, 5.1, 4.56], [4.06, 0.87, 6.47], [2.66, 2.82, 8.86], [4.61, 5.04, 10.11], [9.82, 10.35, 8.47], [7.58, 1.51, 4.46], [3.21, 8.97, 2.1], [1.81, 5.25, 6.33], [9.11, 0.6, 10.53], [0.0, 4.28, 8.29], [4.27, 0.05, 0.68], [3.3, 6.21, 8.14], [3.06, 1.85, 2.89], [7.67, 9.56, 3.82], [9.02, 7.23, 2.85], [6.25, 1.3, 1.94], [8.67, 8.57, 6.33], [6.56, 10.33, 10.27], [3.34, 4.63, 1.57], [9.65, 0.65, 5.92], [5.14, 7.61, 3.72], [0.56, 8.15, 1.52], [7.34, 6.95, 5.15], [9.78, 5.85, 5.76], [4.52, 8.95, 9.05], [1.52, 9.71, 9.47], [5.14, 1.01, 8.79], [5.43, 4.18, 2.71], [2.77, 7.6, 10.5], [4.96, 2.32, 4.38], [0.92, 7.16, 4.35], [4.34, 2.51, 0.31]], "Ti": [[5.64, 1.25, 10.55], [4.68, 8.46, 5.26], [8.44, 5.29, 2.13], [8.67, 8.18, 4.39], [0.3, 8.86, 8.57], [8.71, 10.25, 7.04], [1.37, 5.55, 8.33], [3.48, 3.83, 3.25], [8.41, 9.75, 10.11], [8.48, 2.13, 0.79], [9.61, 7.77, 1.08], [6.54, 2.49, 3.19], [4.35, 7.18, 9.54], [5.82, 10.04, 8.41], [9.38, 4.55, 7.17], [3.19, 3.8, 10.31], [1.21, 8.95, 5.08], [2.98, 1.28, 1.15], [3.68, 5.37, 6.51], [2.95, 2.17, 7.16]]}}, "density": {"method": "The volume that VASP's r²SCAN+rVV10 gave after the learned potential's quench.", "known_error": "It was 4% from the measured density (root mean square) in 45 oxide glasses and dense films.", "g_per_cm3": 4.39}, "thermal_conductivity": {"method": "Calculated by the harmonic theory of Allen and Feldman, in r²SCAN+rVV10 without spin, by our plane-wave PAW DFT code. That relaxed the cell's atoms again at its volume, to 0.003 eV/Å, and found its force constants by perturbation theory, at 500 eV and Γ. They were interpolated to 4×4×4 wavevectors, with the long-ranged forces of the Born charges. A mode's diffusivity sums its couplings to the others by the heat flux, and we gave that sum's delta function a Gaussian's standard deviation of 1.2 meV, which is four spacings of the lower half of the modes. The modes have Bose–Einstein statistics, and the structure is frozen at every temperature. Anharmonicity, the long free paths of sound waves, any electrons' heat and a film's interfaces are left out.", "known_error": "It usually reads low, and it failed its check on films. For about 55 bulk oxide glasses at room temperature, it gave a median 0.8 of the measured value, and 0.65 to 1.1 for eight in ten. About a quarter of those were measured as diffusivities, which we multiplied by our own heat capacities. For 19 oxide and nitride films the median was 0.8 too, but that range was 0.5 to 1.6, and it predicted the changes between one laboratory's films no better than assuming none. In–Zn and In–Ga–Zn oxides read 0.45 to 0.75, and no oxide of Hf or Zr could be checked. Other temperatures are nearly unchecked, and the cold values can be much lower still, as Si₃N₄'s was at 100 K.", "at_300_k_w_per_m_k": 0.921, "along_x_y_and_z_at_300_k_w_per_m_k": [0.984, 0.904, 0.877], "by_temperature_w_per_m_k": {"100 K": 0.434, "150 K": 0.62, "200 K": 0.755, "250 K": 0.852, "300 K": 0.921, "400 K": 1.01, "500 K": 1.06, "600 K": 1.09}}, "dielectric_response": {"method": "Perturbation theory in r²SCAN+rVV10 by our DFT code, on a shifted 2×2×2 mesh, with the ions' part from the harmonic modes at Γ. One soft mode can dominate that part in a cell.", "known_error": "These weren't themselves checked against measurements. In 356 oxide cells both constants were a median 2% above those of a method in VASP, whose static constant erred by about 25% against measured oxides. That one was 1.6 to 1.8 times too high for five of nine films with much La or Zr, and only 0.4 to 0.6 of the four highest measured constants, those of Nb₂O₅, SrTa₂O₆, LaLuO₃ and a bismuth borate.", "electronic_dielectric_constant": 4.94, "static_dielectric_constant": 26.3, "mean_born_charges_e": {"La": 4.64, "Nb": 5.99, "O": -2.56, "Ti": 5.13}}, "run_times": ["r²SCAN+rVV10 relaxation, perturbation theory with a field and Allen–Feldman sums in our DFT code (98 atoms): 546 s on 16 vCPUs (AMD EPYC)."]}